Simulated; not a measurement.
{"formula": "TiIrAl3", "space_group": "Pm-3m", "property": "relaxed structure and formation energy", "method": {"name": "r²SCAN", "program": "dft", "known_error": "On alloys and other crystals with few anions or none in our tests, it missed measured formation enthalpies by 0.05 eV per atom and volumes by 1.5% on average. Its competing phases and elements may have used any of our builds. Put on one zero, their energies agreed within 0.13 meV per atom in nine of ten, but about one magnetic run in fifty ended in another state."}, "notes": ["A learned potential took the relaxation's first steps, and DFT finished it. No distortion of lower symmetry was looked for, except any that an order of spins or orbitals brings, so the crystal may be unstable against one.", "The values with spin–orbit coupling rest on a further run, with no atom moved and the spins started along c. All the others leave it out.", "The hull is built from a list of measured and predicted phases of these elements, in the same method. Most of those were relaxed by a learned potential and then loosely by DFT, which in a few left the potential's cell as it was.", "In our tests the cohesive energies of 22 transition metals missed by 0.4 eV per atom on average, and a compound carries its elements' errors in proportion.", "The states at the Fermi level are averaged over about 0.1 eV.", "A label such as Al1 counts that element's sites, in the structure's order.", "The formation energy is relative to ω-Ti (lower in r²SCAN than its usual form), fcc Ir and fcc Al.", "Our list of phases has no other structure of this formula, so none was compared.", "r²SCAN can give a metal moments that are too large, or that the real one lacks, and can choose the wrong order."], "caution": "Some of these results are doubtful; see the notes after them.", "values": {"formation_energy_eV_per_atom": -0.705, "energy_above_hull_meV_per_atom": 82, "cohesive_energy_eV_per_atom": 5.22, "band_gap_eV": 0.0, "states_at_fermi_level_per_eV_per_atom": 0.51, "unenhanced_sommerfeld_coefficient_mJ_per_K2_per_mol_of_atoms": 1.2, "density_g_per_cm3": 6.94, "volume_Å3_per_atom": 15.36, "magnetic_order": "antiferromagnetic", "kind_of_order_is_decided_in_this_method": true, "net_moment_μB_per_formula_unit": 0.0, "formation_energy_with_spin_orbit_eV_per_atom": -0.7, "band_gap_with_spin_orbit_eV": 0.0, "states_at_fermi_level_with_spin_orbit_per_eV_per_atom": 0.51, "dimensions_of_bonding": 3, "is_polar": false, "nearest_neighbours_Å": {"Ir–Al": 2.57, "Al–Al": 2.73, "Ti–Al": 2.76}, "neighbours": {"Ti": "10 Al (8 at 2.76 and 2 at 3.07 Å) and 4 Ir at 3.07 Å", "Ir": "8 Al at 2.57 Å and 4 Ti at 3.07 Å [cuboctahedron]", "Al1": "8 Al at 2.94 Å and 6 Ti at 3.07 Å", "Al2": "3 Ir at 2.57 Å, 4 Al (3 at 2.73 and 1 at 2.94 Å) and 3 Ti at 2.76 Å"}, "lowest_mixture_of_other_formulas": [{"formula": "Ti8Ir7Al15", "space_group": "Imm2", "share_of_atoms": 0.566, "formation_energy_eV_per_atom": -0.896, "structure_is_by_analogy": true}, {"formula": "Ir2Al5", "space_group": "P6_3/mmc", "share_of_atoms": 0.238, "formation_energy_eV_per_atom": -0.814, "structure_is_by_analogy": true}, {"formula": "TiAl3", "space_group": "I4/mmm", "share_of_atoms": 0.196, "formation_energy_eV_per_atom": -0.44}], "energy_above_that_mixture_meV_per_atom": 82}, "structure": {"cell": {"a": 6.13}, "sites": [["Ti", "3c", 0, 0.5, 0.5], ["Ir", "3d", 0.5, 0, 0], ["Al", "1b", 0.5, 0.5, 0.5], ["Al", "8g", 0.223, 0.223, 0.223]], "relaxed_in": "r²SCAN", "before_relaxation": {"source": "a calculated one from the Alexandria database", "space_group": "Pm-3m", "cell": {"a": 6.155}, "sites": [["Ti", "3c", 0, 0.5, 0.5], ["Ir", "3d", 0.5, 0, 0], ["Al", "1b", 0.5, 0.5, 0.5], ["Al", "8g", 0.2224, 0.2224, 0.2224]]}}, "notes_on_the_results": {"notes": ["In its magnetic order, a distortion strains the crystal by up to 0.6% and shifts atoms by up to 0.06 Å, which is averaged out in the structure that is given."]}, "run_times": {"relaxation_and_ground_state": ["The learned potential PET-MAD, first guess at the structure, which DFT may not use (15 atoms): 11 s on 4 vCPUs (Intel Xeon).", "r²SCAN single point, 3 runs (15 atoms): from 10 s (256 k-points, light settings) to 18 s (256 k-points, spin-polarised, light settings) on 4 vCPUs (Intel Xeon), summing to 40 s.", "r²SCAN single point, 8 runs (spin-polarised): from 6 s (15 atoms, 500 k-points) to 43 s (30 atoms, 6×6×6 k-mesh) on 16 vCPUs, summing to 2.2 min.", "r²SCAN relaxation, 4 runs (spin-polarised): from 6 s (15 atoms, 256 k-points, 4 steps) to 64 s (30 atoms, 6×6×6 k-mesh, 3 steps) on 16 vCPUs, summing to 2.0 min.", "r²SCAN single point with band energies (30 atoms, 6×6×6 k-mesh, bands at 65 k-points, spin-polarised): 28 s on 16 vCPUs (AMD EPYC).", "r²SCAN single point with density of states (30 atoms, 50 k-points, 400-point k-mesh for the density of states, spin-polarised): 44 s on 16 vCPUs (Intel Xeon).", "r²SCAN+SOC single point with density of states (30 atoms, 50 k-points, 400-point k-mesh for the density of states): 5.6 min on 16 vCPUs (Intel Xeon).", "Together these used 3.0 vCPU-hours."]}}